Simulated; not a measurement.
{"formula": "Hf3N4", "space_group": "I-43d", "property": "point defect", "of": {"defect": "Ta on Hf's site"}, "method": {"name": "r²SCAN supercell at one k-point, searched from several starting structures in PBEsol, relaxed in VASP, given its energies by single points in our DFT code, corrected for its size, and set against HSE06's band edges", "program": "VASP 6.6.1 for the supercells' structures, with our DFT code for their energies, our DFT code for the band edges and the permittivity, and pydefect 0.10.1 for the correction", "known_error": "Twenty donors' levels were 0.15 eV from measured ones on average, but the seven deeper than 0.1 eV were 0.4 off and the worst 1.4; formation energies were 0.5 eV off for Schottky and Frenkel pairs, nearly all in halides, and a like calculation of neutral oxygen vacancies was 0.8 eV off. All those tests but the oxygen vacancies' had VASP's energies for the supercells, and not our DFT code's. The cells weren't relaxed again in our DFT code, which would usually change the energies only slightly."}, "notes": ["Only the nearest neighbours are listed, so longer bonds may be left out.", "The remaining notes are on the crystal's structure and ground state.", "The measured crystal that matches it was made under high pressure, and may be only metastable at normal pressure.", "A real form can lie above another if it is made at high pressure or temperature. DFT can also misrank two forms, as r²SCAN puts rutile above anatase, and hcp Co above bcc.", "The gap in r²SCAN is typically 20 to 30% too narrow, by our tests.", "With spin–orbit coupling a gap in r²SCAN is usually too narrow, so it needn't be nearer the real one than the gap without."], "caution": "Some of these results are doubtful; see the notes after them.", "values": {"host_band_gap_eV": 1.95, "stable_charges": [1, 0], "further_charges_may_be_stable": true, "transition_levels": [{"charges": "+1/0", "above_valence_band_eV": 1.94, "below_conduction_band_eV": 0.0, "kind": "shallow donor"}], "formation_energy_with_fermi_level_at_valence_band_top_eV": {"+1": -0.44, "0": 1.51}, "formation_energy_with_fermi_level_in_mid_gap_eV": 0.54, "growth_for_these_energies": {"chemical_potentials_from_elements_at_0_K_eV": {"Ta": -3.4, "Hf": -4.17}, "in_equilibrium_with": ["solid Hf₄N₅ from Alexandria", "solid Ta₃N₅ from the Materials Project"]}}, "structure": {"cell": {"a": 6.708}, "sites": [["Hf", "12a", 0.375, 0, 0.25], ["N", "16c", 0.0649, 0.0649, 0.0649]], "relaxed_in": "r²SCAN", "starting_structure": "a measured one from the Crystallography Open Database"}, "ground_state": {"method": "r²SCAN", "program": "our DFT code", "energy_above_hull_meV_per_atom": 87, "magnetic_order": "none"}, "notes_on_the_results": {"notes": ["Charges from +1 to −3 were calculated, in a supercell of 56 atoms whose images lie 9.5 Å apart. There, at one mean-value k-point, away from Γ, VASP relaxed 17 defect structures with PBEsol, and then, with r²SCAN, the best at each charge that the defect held. A relaxation stops, often at its first step in the second functional, once it is predicted to gain under 4 meV more in the first or 8 meV in the second, and that gain is counted. One that runs out of steps may have up to 50 meV left. The size correction (after Kumagai and Oba) uses a static permittivity of 41.", "Aligned by the mean electrostatic potential, HSE06's valence-band top lies 0.41 eV below r²SCAN's, and its conduction-band bottom 0.18 eV above r²SCAN's, whose gap is 1.36 eV with the supercell's settings. These values leave out spin–orbit coupling, which narrows the ground state's gap by 0.11 eV. Unless it is said below, a deep level stays put while those edges move, so its depth changes by that edge's shift.", "The formation energies and levels are from single points in our DFT code with r²SCAN, at the same k-point, on the structures that VASP relaxed: the perfect cell's and the defect's at charges of +1, 0, −1, −2 and −3. The elements' energies are our DFT code's too, as the chemical potentials are. The structures, the spins, the orbitals that decide which states count and the band masses are VASP's. So are r²SCAN's own gap and band edges above.", "The level (+1/0) is shallow: no deeper state of its electron was found by a search that began in PBEsol, and a hydrogen-like model with a calculated band mass of 0.43 free-electron masses binds it by under 0.01 eV.", "At a charge of +1, it has 8 N at 2.11 to 2.44 Å, where Hf had 8 N at 2.19 to 2.46 Å.", "By these energies the crystal can't form from N₂ at 1000 K and 1 bar (−1.03 eV for N), so the growth that needs the least of that gas is taken, whether or not it is the best.", "Where Ta has a partly filled d or f shell, its levels are less sure, since r²SCAN misplaces such a shell. At a charge of −1 the extra electrons spread widely from each of the search's usual starting structures that settled in PBEsol, whose conduction band lies too low. So four distorted starting structures were relaxed again at a k-point where that band lies 0.40 eV higher. The lowest structure that kept those electrons localised gave no such state back at the usual k-point, with its atoms held. A DX centre isn't ruled out.", "These numbers aren't settled, and are only for information. With the Fermi level at the valence-band top, the formation energy came out at 4.34 eV at a charge of −1 and 9.19 eV at −3.", "With the Fermi level at the valence-band top, the formation energy is 6.74 eV at a charge of −2. By these runs that charge is never stable, and in a larger cell the defect may not keep it.", "With the Fermi level less than 0.44 eV above the valence-band top its energy is below zero, so it would form until it had pushed the Fermi level back.", "The remaining notes are on the crystal's structure and ground state.", "The crystal lies 87 meV per atom above another structure of this formula, one from OQMD in space group C2/m."]}, "run_times": {"this_property": ["Our DFT code, HSE06 single point with band energies (14 atoms, 5×5×5 k-mesh, bands at 1 k-point): 54 s on 16 vCPUs (AMD EPYC).", "Our DFT code, r²SCAN single point with band energies (14 atoms, 5×5×5 k-mesh, bands at 4 k-points): 10 s on 4 vCPUs (AMD EPYC).", "Our DFT code, r²SCAN DFPT Γ-point phonons, permittivity and Born charges with their ground state (14 atoms, 6×6×6 k-mesh, further k-points of its own for the field's response): 65 s on 16 vCPUs (AMD EPYC).", "pydefect, finite-size charge corrections, 19 runs: 2 to 3 s each on 4 vCPUs (AMD EPYC), summing to 47 s.", "Our DFT code, r²SCAN single point, 6 runs (56 atoms, 1 k-point): from 35 s to 1.8 min (spin-polarised, charged cell) on 4 vCPUs (Intel Xeon), summing to 6.3 min.", "Its runs, timed or not, include those on the perfect crystal, and any on an element, but not those behind its hull of competing phases."]}}